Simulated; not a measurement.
{"formula": "Se2S", "space_group": "C2", "property": "band gap under pressure", "method": {"name": "r²SCAN+rVV10, from cells of slightly less and more volume with the shape and atoms relaxed, at 0 K", "program": "dft", "known_error": "In our tests of r²SCAN on nine mostly stiff crystals without moments, the gap's dE/d ln V was on average 1.0 eV from the measured one and its dE/dP 7 meV per GPa, though a soft crystal's error per GPa can be many times that."}, "notes": ["Its molecules, chains or layers are only weakly bound to one another, so the modulus, and any slope per GPa, is rough.", "The remaining notes are on the crystal's structure and ground state.", "The gap in r²SCAN+rVV10 is typically 20 to 30% too narrow, by our tests."], "values": {"gap_slope_with_pressure_meV_per_GPa": -188, "gap_slope_with_log_volume_eV": 2.52, "least_direct_gap_slope_with_log_volume_eV": 3.21, "hydrostatic_bulk_modulus_GPa": 13.4}, "structure": {"cell": {"a": 7.286, "b": 4.447, "c": 4.825, "beta": 90.69}, "sites": [["Se", "4c", 0.1148, 0, 0.3256], ["S", "2a", 0, 0.3068, 0]], "relaxed_in": "r²SCAN+rVV10", "starting_structure": "a calculated one from the Alexandria database"}, "ground_state": {"method": "r²SCAN+rVV10", "program": "dft", "energy_above_hull_meV_per_atom": 35, "band_gap_eV": 1.45, "magnetic_order": "none"}, "notes_on_the_results": {"notes": ["With 2% less and more volume (steps of 0.02 in ln V), and the shape and atoms relaxed, the pressure changes by +0.29 and −0.25 GPa, which is a bulk modulus of 13.4 GPa. Each 1% of volume changes a by 0.47%, b by 0.59% and c by −0.07%, and the angles too.", "The r²SCAN+rVV10 gap changes by −50 meV when squeezed and by +51 meV when stretched, so dE/d ln V is 2.52 eV and dE/dP is −187.8 meV per GPa.", "The least direct gap changes by −65 meV when squeezed and by +63 meV when stretched, so its dE/d ln V is 3.21 eV and its dE/dP is −239.1 meV per GPa.", "The remaining notes are on the crystal's structure and ground state.", "The crystal's relaxation began in space group P1 with 3 atoms in the primitive cell, and ended within 0.03 Å of the higher symmetry of space group C2."]}, "run_times": {"this_property": ["r²SCAN+rVV10 relaxation in a fixed cell, 11 runs (3 atoms, 504 k-points): from 9 s (1 step) to 20 s (4 steps) on 16 vCPUs (AMD EPYC), summing to 2.5 min.", "r²SCAN+rVV10 single point with band energies, 3 runs (3 atoms, bands at 179 k-points): from 11 s (120 k-points) to 12 s (144 k-points) on 4 vCPUs (AMD EPYC), summing to 34 s.", "Together these used 43 vCPU-minutes."]}}